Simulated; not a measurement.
{"formula": "Ba4AgAuO6", "space_group": "Cmcm", "property": "surface energy and band edges", "of": {"face": "(0 0 1)", "terminations": ["Ba2AgO2, with O at 1.61 Å beneath it as cut", "O, with Ba2AuO2 at 1.24 Å beneath it as cut"]}, "method": {"name": "r²SCAN on a slab", "program": "dft"}, "notes": ["The cut breaks 15.6 Ba–O (2.78 to 2.92 Å) and 2.6 Ag–O (2.48 Å) bonds per nm², for the two new faces together.", "The slab's two sides differ, so its energy and stress are their means, and any pair of numbers is in the order of the terminations.", "The slab is bare and stoichiometric. A learned potential (PET-OMat) chose its cut.", "The values leave out spin–orbit coupling.", "The remaining notes are on the crystal's structure and ground state.", "r²SCAN puts Cu's and Ag's filled d levels too high, so such a compound's gap is typically 0.8 to 1.5 eV too narrow, and can close."], "caution": "Some of these results are doubtful; see the notes after them.", "values": {"mean_surface_energy_J_per_m2": null, "ionisation_energy_eV": null, "electron_affinity_eV": null}, "structure": {"cell": {"a": 13.258, "b": 5.807, "c": 11.431}, "sites": [["Ag", "4c", 0, 0.4052, 0.25], ["Ba", "8e", 0.3536, 0, 0], ["Ba", "8g", 0.1457, 0.9338, 0.25], ["Au", "4a", 0, 0, 0], ["O", "8e", 0.1538, 0, 0], ["O", "8f", 0, 0.27, 0.6089], ["O", "8g", 0.1598, 0.4022, 0.25]], "relaxed_in": "r²SCAN", "starting_structure": "a measured one from the Crystallography Open Database", "slab": {"atoms": 48, "thickness_A": 22.9, "surface_cell": {"a": 5.81, "b": 7.24, "gamma": 66.3}}}, "ground_state": {"method": "r²SCAN", "program": "dft", "energy_above_hull_meV_per_atom": 0, "magnetic_order": "none"}, "notes_on_the_results": {"notes": ["As cut, the slab has an electric field inside, from a polar cut or from charge that passes between its sides, and it wasn't relaxed. Another termination of this face needn't have one. Such a field tilts a slab's levels, and makes its energy depend on its thickness. So its figures are unreliable, and none is given as a value."], "on_the_method": {"known_error": "None applies, since it gives no value."}}, "run_times": {"this_property": ["The learned potential PET-OMat, first guess at the structure, which DFT may not use (24 atoms): 7 s on 4 vCPUs (Intel Xeon).", "The learned potential PET-OMat, screening and relaxations of candidate slabs, 5 runs: from 84 s (at most 128 atoms, 1 face) to 8.7 min (at most 128 atoms, 15 faces) on 16 vCPUs (AMD EPYC), summing to 21 min.", "r²SCAN relaxation in a fixed cell, 2 runs (48 atoms, 6 k-points, cell with vacuum, 5 steps): 1.8 to 2.8 min each on 4 vCPUs (Intel Xeon).", "r²SCAN relaxation in a fixed cell, 2 runs (72 atoms, 6 k-points, cell with vacuum): 60 s (6 steps) and 61 s (5 steps) on 16 vCPUs (Intel Xeon).", "r²SCAN single point, 8 runs: from 28 s (24 atoms, 32 k-points) to 3.7 min (24 atoms, 600 k-points) on 4 vCPUs, summing to 11 min.", "r²SCAN single point, 8 runs: from 29 s (48 atoms, 4 k-points, cell with vacuum) to 9.7 min (72 atoms, 40 k-points, cell with vacuum) on 16 vCPUs (Intel Xeon), summing to 21 min.", "r²SCAN single point with band energies, 2 runs (72 atoms, cell with vacuum): 71 s (8 k-points, bands at 18 k-points) and 92 s (6 k-points, bands at 14 k-points) on 16 vCPUs (Intel Xeon).", "r²SCAN single point with band energies, 2 runs (24 atoms, 24 k-points, bands at 1 k-point): 32 to 33 s each on 4 vCPUs (Intel Xeon).", "HSE06 single point with band energies (24 atoms, 24 k-points, bands at 5 k-points): 44 s on 16 vCPUs (AMD EPYC).", "HSE06 single point, 2 runs (48 atoms, cell with vacuum): 72 s (4 k-points) and 1.8 min (6 k-points) on 16 vCPUs.", "Together these used 14 vCPU-hours.", "These runs were for 4 cuts of its faces together."]}}